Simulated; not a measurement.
{"formula": "BaSeO4", "space_group": "Pnma", "property": "lattice thermal conductivity", "of": {"temperature_K": 600}, "method": {"name": "the phonons' Boltzmann equation by relaxation times, with three-phonon and isotope scattering, and wave-like tunnelling between branches, on forces from r²SCAN", "program": "The DFT code and phono3py 4.13, with our own scripts for the force constants", "known_error": "In our tests near 300 K, some in PBEsol, crystals that were too anharmonic for this method or had imaginary modes came out at 0.3 to 4 times the measured value."}, "notes": ["An element's sites are numbered in the order in which the structure lists them.", "Wavevectors q are in the reciprocal axes of the conventional cell.", "The remaining notes are on the crystal's structure and ground state.", "The gap in r²SCAN is typically 20 to 30% too narrow, by our tests."], "caution": "Some of these results are doubtful; see the notes after them.", "structure": {"cell": {"a": 9.043, "b": 5.694, "c": 7.383}, "sites": [["Ba", "4c", 0.1819, 0.25, 0.1583], ["Se", "4c", 0.0649, 0.25, 0.6847], ["O", "4c", 0.2022, 0.25, 0.5388], ["O", "4c", 0.4018, 0.25, 0.911], ["O", "8d", 0.0808, 0.0158, 0.8157]], "relaxed_in": "r²SCAN", "starting_structure": "a measured one from the Crystallography Open Database"}, "values": {"conductivity_W_per_m_K": null}, "ground_state": {"method": "r²SCAN", "program": "dft", "energy_above_hull_meV_per_atom": 0, "magnetic_order": "none"}, "notes_on_the_results": {"notes": ["The conductivity isn't settled, since the fitted force constants give imaginary phonons, among them a long sound wave of 10i cm⁻¹ at q = (0, 0, 1/7) (in the Brillouin zone of Pnma), moving the atoms mostly along b, with 57% of its kinetic energy on Ba, 29% on O (13% on O2 and 12% on O3) and 14% on Se, which may be the fit's error or a real instability.", "With the imaginary modes simply left out, phono3py gives 0.72 W/(m K) at 600 K, as a mean over directions, with principal values from 0.65 to 0.79. That is by relaxation times and tunnelling, and without four-phonon scattering. It may be far off, and counts as no value. In our test in DFT, five real crystals with modes of up to 110i cm⁻¹ came out at 0.3 to 1.9 times their measured conductivities.", "Its harmonic spectrum, by frozen waves, leaves it unsettled whether any mode is imaginary. The lowest came out at 9i cm⁻¹ at q = (0, 0, 1/5)."]}, "run_times": {"this_property": ["Drawing of randomly displaced supercells: 3 s on 4 vCPUs (AMD EPYC).", "r²SCAN single point, 58 runs: from 9 s (72 atoms, 4 k-points) to 37 s (120 atoms, 6 k-points) on 16 vCPUs (AMD EPYC), summing to 17 min.", "r²SCAN single point, 4 runs (72 atoms, 3 k-points): 23 to 27 s each on 4 vCPUs (AMD EPYC), summing to 99 s.", "r²SCAN DFPT permittivity and Born charges with their ground state (24 atoms, 24 k-points, further k-points of its own for the field's response): 22 s on 16 vCPUs (AMD EPYC).", "phono3py, harmonic phonons, after a fit of force constants to given forces (24 atoms, 245 q-points): 77 s on 16 vCPUs (Intel Xeon).", "phono3py, phonon Boltzmann transport by relaxation times with three-phonon scattering, after a fit of force constants to given forces (24 atoms, 245 q-points): 5.1 min on 16 vCPUs (Intel Xeon).", "Together these used 6.5 vCPU-hours."]}}